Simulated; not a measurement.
{"formula": "Sr2Ga2Al", "space_group": "C2/m", "property": "orbital make-up of the electronic states", "method": {"name": "r²SCAN, with Löwdin's projections of the states", "program": "our DFT code", "known_error": "In our tests on 61 crystals, our DFT code and VASP agreed within 0.05 eV on a centre and 1 point on a share nine times in ten, but another choice of orbitals often changes a share by 10 to 60% of itself, and typically moves a centre by 0.1 eV, or by 0.3 for an early metal's d and 0.7 for a metal's p."}, "notes": ["Our DFT code projects the states on free atoms' orbitals, made orthogonal by Löwdin's method, and our own script averages over energy, so counts and shares are approximate.", "A shell's centre is the mean energy of the middle 80% of its filled states, over all its element's atoms, and its marks are the means around their 10% and 90% points. Its count includes its share of the bonds, so a formally empty shell has one too.", "Energies are from the Fermi level, and states are counted down to −17 eV. A shell may have gaps between its marks, so its centre is a mean and needn't be a level. Weight in a distant band can pull a mark far out, and the centre too.", "Densities of states are of both spins, and are converged to about 5%, except beside narrow peaks and in dips. Those at the Fermi level are averaged over about 0.1 eV, so beside a steep edge they take in its tail.", "The rest of the states lies in shells that aren't named, such as most elements' outer s, or in no orbital, as between the atoms. Most metals' empty p shells aren't projected on, so their neighbours' counts and shares take in part of that weight.", "The empty d shell of Sr is projected on for the shares, and not for the counts.", "The d shell of Sr is wide enough to take in part of the neighbours' states, so its weight at the Fermi level can be too high."], "values": {"filled_shells": {"Ga 4s": {"electrons_per_atom": 1.3, "centre_eV": -6.06, "lower_mark_eV": -7.8, "upper_mark_eV": -2.7}, "Ga 4p": {"electrons_per_atom": 2.7, "centre_eV": -1.64, "lower_mark_eV": -5.0, "upper_mark_eV": -0.3}, "Al 3p": {"electrons_per_atom": 2.6, "centre_eV": -2.08, "lower_mark_eV": -6.3, "upper_mark_eV": -0.3}}, "states_at_the_fermi_level_per_eV_per_atom": 0.48, "mean_states_per_eV_per_atom_in_ranges_from_the_fermi_level": {"−1.5 to 0 eV": 0.67, "−0.3 to 0 eV": 0.54, "0 to 0.3 eV": 0.46, "0 to 1.5 eV": 0.47}, "shares_at_the_fermi_level_percent": {"Ga 4p": 40, "Sr 4d": 36, "Al 3p": 19, "Ga 4s": 1, "the rest": 4}, "states_at_the_fermi_level_per_eV_per_atom_of_its_element": {"Sr 4d": 0.43, "Ga 4s": 0.016, "Ga 4p": 0.48, "Al 3p": 0.45}}, "structure": {"cell": {"a": 12.126, "b": 4.411, "c": 11.599, "beta": 113.8}, "sites": [["Sr", "4i", 0.108, 0, 0.4015], ["Sr", "4i", 0.2914, 0, 0.8559], ["Ga", "4i", 0.033, 0, 0.9106], ["Ga", "4i", 0.3908, 0, 0.3852], ["Al", "4i", 0.4404, 0, 0.1852]], "relaxed_in": "r²SCAN", "starting_structure": "a calculated one from the Alexandria database"}, "ground_state": {"method": "r²SCAN", "program": "our DFT code", "energy_above_hull_meV_per_atom": 38, "magnetic_order": "none"}, "notes_on_the_results": {"notes": ["Within 1.5 eV of the Fermi level the density of states, per eV and atom and averaged over about 0.1 eV, is highest (0.85) at −0.55 eV. It stays above half of that from −1.68 to +0.28 eV, which reaches beyond those 1.5 eV. Within 1.5 eV of the Fermi level it is lowest (0.36) at +0.45 eV.", "The remaining notes are on the crystal's structure and ground state.", "Another structure of this formula, one from Alexandria in space group C2/m too but with its atoms arranged differently, lies 12 meV per atom below the crystal."]}, "run_times": {"this_property": ["Our DFT code, r²SCAN single point with density of states, 2 runs (10 atoms, 9×9×9 k-mesh, 16×16×16 k-mesh for the density of states): 74 s to 3.4 min each on 16 vCPUs.", "Of these, the runs added for the analysis of the shells (methods run: r²SCAN) used 20 vCPU-minutes.", "Of these, the runs added for the analysis of the Fermi level (methods run: r²SCAN) used 54 vCPU-minutes.", "A calculation may also rest on runs that weren't added for it."]}}